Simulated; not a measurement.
{"material": "amorphous Al₂Sr₂O₅ on GaN", "family": "amorphous insulators on GaN and silicon carbide", "design": {"channel": "GaN", "host": "Al", "guest": "Sr", "share": 0.5, "nitrogen": 0}, "what": "one periodic stack of amorphous Al₂Sr₂O₅ and GaN(0001), with two interfaces", "formula": "Al26Ga120Sr26H18N120O74", "method": "Quenched from the melt with the learned potential PET-MAD, and partly relaxed in r²SCAN with the channel's inner planes held. The barriers use this stack's line-up, HSE06 edges for the channel, and dielectric-dependent PBE0 edges for the vibrating glass. The channel is two mirrored halves, whose backs are capped with hydrogen and face each other across a gap.", "check_against_measurements": {"summary": "Barriers for holes were compared with 18 photoemission values from three groups, mostly of simple oxides on GaN. A change of insulator within one group's values was 0.63 eV off, against 1.03 eV for predicting no change, but among the metal oxides alone it was hardly better than predicting no change. Barriers for electrons failed the same check (1.6 eV off, no better than no change), and oxynitrides, the interface's own dipole and the other properties are unchecked.", "properties": {"barrier for holes": {"bar": "missed, with an error in a change of 0.63 eV, where 0.5 was allowed and predicting no change gives 1.03", "least_change_taken_as_resolved": "0.65 eV"}}, "failed": {"barrier for electrons": "an error in a change of 1.63 eV, against a bar of 0.50 and 1.60 for predicting no change"}}, "known_limit": "Against 12 measured cases on GaN and SiC, ten of this method's conduction edges were within about 0.8 eV, as often high as low. MgO's was about 3 eV too low, and that of an oxide of Al and Ti 1.5 eV too high. So a change in the barrier for electrons between insulators was no better than predicting none.", "caveats": ["By our own rule, a cell is partly crystallised if its cations' strongest Bragg peak is over half a perfect crystal's. Glassy ones have 0.15 to 0.4 of it, and some lie between.", "The hybrid's gaps of these glasses can miss those of real films by about 2 eV either way. Silica's is 9.9 eV against a measured 8.9 (Afanas'ev and Stesmans, 2000), and MgO's barriers on GaN are 2.3 eV for holes and 0.1 for electrons, against a measured 1.2 and 2.8 (Supardan and colleagues, 2019)."], "against_photoemission": "This very pair wasn't compared. In the check's Al₂O₃ on GaN, the insulator's conduction edge over the channel's valence edge is 0.13 eV above the median of 3 series of measurements (whose values span 0.8 eV), and the barrier for holes is within 0.1 eV of the median of 2 series of measurements (whose values span 0.8 eV). In the check's Al₀.₆₄Ti₀.₃₆O₁.₆₈ on GaN, the insulator's conduction edge over the channel's valence edge is 1.55 eV above one group's measured value, and the barrier for holes is 0.66 eV above one group's measured value. This design may miss by another amount.", "quench_ps": 13.8, "partly_crystallised": false, "strongest_bragg_peak_of_the_cations": 0.228, "barriers_ev": {"electrons": 1.577, "holes": 1.413}, "r2scan_gap_at_one_k_point_ev": 2.214, "largest_force_left_ev_angstrom": 0.102, "structure_from_learned_potential": {"lattice_angstrom": [[9.567, 5.524, 0.0], [-9.567, 5.524, 0.0], [0.0, 0.0, 49.453]], "sites_fractional": [["Ga", 0.9987, 0.502, 0.5657], ["Ga", 0.17, 0.8345, 0.5671], ["Ga", 0.9958, 0.9913, 0.5666], ["Ga", 0.1513, 0.3148, 0.5688], ["Ga", 0.3282, 0.6592, 0.5691], ["Ga", 0.3434, 0.1661, 0.5677], ["Ga", 0.5057, 0.5052, 0.5683], ["Ga", 0.6688, 0.8482, 0.5642], ["Ga", 0.5147, 0.9955, 0.5653], ["Ga", 0.6755, 0.3369, 0.5664], ["Ga", 0.8295, 0.6668, 0.5677], ["Ga", 0.8143, 0.1517, 0.5666], ["N", 0.168, 0.6669, 0.5542], ["N", 0.3419, 0.9974, 0.5554], ["N", 0.1697, 0.1585, 0.5551], ["N", 0.3253, 0.4888, 0.557], ["N", 0.4903, 0.8202, 0.5529], ["N", 0.5058, 0.3371, 0.5551], ["N", 0.6662, 0.6754, 0.5544], ["N", 0.8399, 0.0036, 0.5519], ["N", 0.6629, 0.1683, 0.5518], ["N", 0.835, 0.5047, 0.553], ["N", 0.0019, 0.829, 0.5544], ["N", 0.9898, 0.3259, 0.5561], ["Ga", 0.1676, 0.6673, 0.5149], ["Ga", 0.3345, 0.9997, 0.5151], ["Ga", 0.1672, 0.1656, 0.5153], ["Ga", 0.3323, 0.4985, 0.5162], ["Ga", 0.498, 0.8309, 0.5139], ["Ga", 0.501, 0.334, 0.5153], ["Ga", 0.6667, 0.6674, 0.5149], ["Ga", 0.8346, 0.0008, 0.5134], ["Ga", 0.6665, 0.1674, 0.5135], ["Ga", 0.8335, 0.5009, 0.5144], ["Ga", 1.0, 0.8323, 0.5149], ["Ga", 0.9987, 0.3321, 0.5154], ["N", 0.0, 0.5, 0.5019], ["N", 0.1667, 0.8333, 0.5019], ["N", 0.0, 0.0, 0.5019], ["N", 0.1667, 0.3333, 0.5019], ["N", 0.3333, 0.6667, 0.5019], ["N", 0.3333, 0.1667, 0.5019], ["N", 0.5, 0.5, 0.5019], ["N", 0.6667, 0.8333, 0.5019], ["N", 0.5, 0.0, 0.5019], ["N", 0.6667, 0.3333, 0.5019], ["N", 0.8333, 0.6667, 0.5019], ["N", 0.8333, 0.1667, 0.5019], ["Ga", 0.0, 0.5, 0.4623], ["Ga", 0.1667, 0.8333, 0.4623], ["Ga", 0.0, 0.0, 0.4623], ["Ga", 0.1667, 0.3333, 0.4623], ["Ga", 0.3333, 0.6667, 0.4623], ["Ga", 0.3333, 0.1667, 0.4623], ["Ga", 0.5, 0.5, 0.4623], ["Ga", 0.6667, 0.8333, 0.4623], ["Ga", 0.5, 0.0, 0.4623], ["Ga", 0.6667, 0.3333, 0.4623], ["Ga", 0.8333, 0.6667, 0.4623], ["Ga", 0.8333, 0.1667, 0.4623], ["N", 0.1667, 0.6667, 0.4494], ["N", 0.3333, 1.0, 0.4494], ["N", 0.1667, 0.1667, 0.4494], ["N", 0.3333, 0.5, 0.4494], ["N", 0.5, 0.8333, 0.4494], ["N", 0.5, 0.3333, 0.4494], ["N", 0.6667, 0.6667, 0.4494], ["N", 0.8333, 1.0, 0.4494], ["N", 0.6667, 0.1667, 0.4494], ["N", 0.8333, 0.5, 0.4494], ["N", 0.0, 0.8333, 0.4494], ["N", 1.0, 0.3333, 0.4494], ["Ga", 0.1667, 0.6667, 0.4098], ["Ga", 0.3333, 1.0, 0.4098], ["Ga", 0.1667, 0.1667, 0.4098], ["Ga", 0.3333, 0.5, 0.4098], ["Ga", 0.5, 0.8333, 0.4098], ["Ga", 0.5, 0.3333, 0.4098], ["Ga", 0.6667, 0.6667, 0.4098], ["Ga", 0.8333, 1.0, 0.4098], ["Ga", 0.6667, 0.1667, 0.4098], ["Ga", 0.8333, 0.5, 0.4098], ["Ga", 0.0, 0.8333, 0.4098], ["Ga", 1.0, 0.3333, 0.4098], ["N", 0.0, 0.5, 0.3969], ["N", 0.1667, 0.8333, 0.3969], ["N", 0.0, 0.0, 0.3969], ["N", 0.1667, 0.3333, 0.3969], ["N", 0.3333, 0.6667, 0.3969], ["N", 0.3333, 0.1667, 0.3969], ["N", 0.5, 0.5, 0.3969], ["N", 0.6667, 0.8333, 0.3969], ["N", 0.5, 0.0, 0.3969], ["N", 0.6667, 0.3333, 0.3969], ["N", 0.8333, 0.6667, 0.3969], ["N", 0.8333, 0.1667, 0.3969], ["Ga", 0.0, 0.5, 0.3573], ["Ga", 0.1667, 0.8333, 0.3573], ["Ga", 0.0, 0.0, 0.3573], ["Ga", 0.1667, 0.3333, 0.3573], ["Ga", 0.3333, 0.6667, 0.3573], ["Ga", 0.3333, 0.1667, 0.3573], ["Ga", 0.5, 0.5, 0.3573], ["Ga", 0.6667, 0.8333, 0.3573], ["Ga", 0.5, 0.0, 0.3573], ["Ga", 0.6667, 0.3333, 0.3573], ["Ga", 0.8333, 0.6667, 0.3573], ["Ga", 0.8333, 0.1667, 0.3573], ["N", 0.1667, 0.6667, 0.3443], ["N", 0.3333, 1.0, 0.3443], ["N", 0.1667, 0.1667, 0.3443], ["N", 0.3333, 0.5, 0.3443], ["N", 0.5, 0.8333, 0.3443], ["N", 0.5, 0.3333, 0.3443], ["N", 0.6667, 0.6667, 0.3443], ["N", 0.8333, 1.0, 0.3443], ["N", 0.6667, 0.1667, 0.3443], ["N", 0.8333, 0.5, 0.3443], ["N", 0.0, 0.8333, 0.3443], ["N", 1.0, 0.3333, 0.3443], ["H", 0.3333, 1.0, 0.3237], ["H", 0.1667, 0.1667, 0.3237], ["H", 0.3333, 0.5, 0.3237], ["H", 0.5, 0.8333, 0.3237], ["H", 0.6667, 0.6667, 0.3237], ["H", 0.6667, 0.1667, 0.3237], ["H", 0.8333, 0.5, 0.3237], ["H", 0.0, 0.8333, 0.3237], ["H", 1.0, 0.3333, 0.3237], ["Ga", 0.009, 0.5075, 0.9981], ["Ga", 0.17, 0.839, 0.0005], ["Ga", 0.0035, 0.0024, 0.0005], ["Ga", 0.1675, 0.331, 0.998], ["Ga", 0.338, 0.6708, 0.0003], ["Ga", 0.3403, 0.1698, 0.0002], ["Ga", 0.5038, 0.5031, 0.0064], ["Ga", 0.6729, 0.8443, 0.0002], ["Ga", 0.4996, 0.0005, 0.0025], ["Ga", 0.6713, 0.3362, 0.999], ["Ga", 0.8394, 0.6735, 0.9967], ["Ga", 0.8384, 0.1733, 0.001], ["N", 0.1718, 0.6712, 0.0134], ["N", 0.3349, 0.0035, 0.0141], ["N", 0.1719, 0.1701, 0.0134], ["N", 0.3342, 0.5, 0.0121], ["N", 0.5035, 0.834, 0.0138], ["N", 0.5067, 0.3379, 0.0133], ["N", 0.6713, 0.672, 0.012], ["N", 0.8393, 0.0066, 0.0136], ["N", 0.6693, 0.1705, 0.0141], ["N", 0.8386, 0.506, 0.0107], ["N", 0.0005, 0.8342, 0.013], ["N", 0.0077, 0.3409, 0.0122], ["Ga", 0.1667, 0.6671, 0.0524], ["Ga", 0.333, 0.0, 0.053], ["Ga", 0.1672, 0.1672, 0.0523], ["Ga", 0.3313, 0.4995, 0.0528], ["Ga", 0.5005, 0.8333, 0.0528], ["Ga", 0.5008, 0.3318, 0.0532], ["Ga", 0.6698, 0.6692, 0.0526], ["Ga", 0.8347, 0.0014, 0.0527], ["Ga", 0.6674, 0.1675, 0.0528], ["Ga", 0.8346, 0.5012, 0.0512], ["Ga", 0.0, 0.8333, 0.0522], ["Ga", 0.0014, 0.3349, 0.0519], ["N", 0.0, 0.5, 0.0655], ["N", 0.1667, 0.8333, 0.0655], ["N", 0.0, 0.0, 0.0655], ["N", 0.1667, 0.3333, 0.0655], ["N", 0.3333, 0.6667, 0.0655], ["N", 0.3333, 0.1667, 0.0655], ["N", 0.5, 0.5, 0.0655], ["N", 0.6667, 0.8333, 0.0655], ["N", 0.5, 0.0, 0.0655], ["N", 0.6667, 0.3333, 0.0655], ["N", 0.8333, 0.6667, 0.0655], ["N", 0.8333, 0.1667, 0.0655], ["Ga", 0.0, 0.5, 0.105], ["Ga", 0.1667, 0.8333, 0.105], ["Ga", 0.0, 0.0, 0.105], ["Ga", 0.1667, 0.3333, 0.105], ["Ga", 0.3333, 0.6667, 0.105], ["Ga", 0.3333, 0.1667, 0.105], ["Ga", 0.5, 0.5, 0.105], ["Ga", 0.6667, 0.8333, 0.105], ["Ga", 0.5, 0.0, 0.105], ["Ga", 0.6667, 0.3333, 0.105], ["Ga", 0.8333, 0.6667, 0.105], ["Ga", 0.8333, 0.1667, 0.105], ["N", 0.1667, 0.6667, 0.118], ["N", 0.3333, 1.0, 0.118], ["N", 0.1667, 0.1667, 0.118], ["N", 0.3333, 0.5, 0.118], ["N", 0.5, 0.8333, 0.118], ["N", 0.5, 0.3333, 0.118], ["N", 0.6667, 0.6667, 0.118], ["N", 0.8333, 1.0, 0.118], ["N", 0.6667, 0.1667, 0.118], ["N", 0.8333, 0.5, 0.118], ["N", 0.0, 0.8333, 0.118], ["N", 1.0, 0.3333, 0.118], ["Ga", 0.1667, 0.6667, 0.1576], ["Ga", 0.3333, 1.0, 0.1576], ["Ga", 0.1667, 0.1667, 0.1576], ["Ga", 0.3333, 0.5, 0.1576], ["Ga", 0.5, 0.8333, 0.1576], ["Ga", 0.5, 0.3333, 0.1576], ["Ga", 0.6667, 0.6667, 0.1576], ["Ga", 0.8333, 1.0, 0.1576], ["Ga", 0.6667, 0.1667, 0.1576], ["Ga", 0.8333, 0.5, 0.1576], ["Ga", 0.0, 0.8333, 0.1576], ["Ga", 1.0, 0.3333, 0.1576], ["N", 0.0, 0.5, 0.1705], ["N", 0.1667, 0.8333, 0.1705], ["N", 0.0, 0.0, 0.1705], ["N", 0.1667, 0.3333, 0.1705], ["N", 0.3333, 0.6667, 0.1705], ["N", 0.3333, 0.1667, 0.1705], ["N", 0.5, 0.5, 0.1705], ["N", 0.6667, 0.8333, 0.1705], ["N", 0.5, 0.0, 0.1705], ["N", 0.6667, 0.3333, 0.1705], ["N", 0.8333, 0.6667, 0.1705], ["N", 0.8333, 0.1667, 0.1705], ["Ga", 0.0, 0.5, 0.2101], ["Ga", 0.1667, 0.8333, 0.2101], ["Ga", 0.0, 0.0, 0.2101], ["Ga", 0.1667, 0.3333, 0.2101], ["Ga", 0.3333, 0.6667, 0.2101], ["Ga", 0.3333, 0.1667, 0.2101], ["Ga", 0.5, 0.5, 0.2101], ["Ga", 0.6667, 0.8333, 0.2101], ["Ga", 0.5, 0.0, 0.2101], ["Ga", 0.6667, 0.3333, 0.2101], ["Ga", 0.8333, 0.6667, 0.2101], ["Ga", 0.8333, 0.1667, 0.2101], ["N", 0.1667, 0.6667, 0.223], ["N", 0.3333, 1.0, 0.223], ["N", 0.1667, 0.1667, 0.223], ["N", 0.3333, 0.5, 0.223], ["N", 0.5, 0.8333, 0.223], ["N", 0.5, 0.3333, 0.223], ["N", 0.6667, 0.6667, 0.223], ["N", 0.8333, 1.0, 0.223], ["N", 0.6667, 0.1667, 0.223], ["N", 0.8333, 0.5, 0.223], ["N", 0.0, 0.8333, 0.223], ["N", 1.0, 0.3333, 0.223], ["H", 0.3333, 1.0, 0.2436], ["H", 0.1667, 0.1667, 0.2436], ["H", 0.3333, 0.5, 0.2436], ["H", 0.5, 0.8333, 0.2436], ["H", 0.6667, 0.6667, 0.2436], ["H", 0.6667, 0.1667, 0.2436], ["H", 0.8333, 0.5, 0.2436], ["H", 0.0, 0.8333, 0.2436], ["H", 1.0, 0.3333, 0.2436], ["O", 0.0984, 0.0898, 0.7763], ["O", 0.0354, 0.2679, 0.7472], ["Al", 0.6581, 0.1533, 0.9548], ["O", 0.1818, 0.8467, 0.6067], ["Sr", 0.7041, 0.0939, 0.7245], ["O", 0.6606, 0.3103, 0.9622], ["O", 0.9473, 0.2339, 0.6951], ["Al", 0.0735, 0.3794, 0.8701], ["O", 0.9717, 0.3066, 0.8986], ["O", 0.5627, 0.1808, 0.7451], ["Sr", 0.1143, 0.1434, 0.6901], ["O", 0.2916, 0.3713, 0.6747], ["Sr", 0.0418, 0.8612, 0.9283], ["Al", 0.1934, 0.6957, 0.9512], ["Sr", 0.6726, 0.4316, 0.7396], ["Al", 0.451, 0.3832, 0.6842], ["Sr", 0.3287, 0.7731, 0.8732], ["O", 0.2385, 0.5301, 0.8746], ["O", 0.9169, 0.6931, 0.8406], ["Al", 0.7837, 0.7299, 0.8327], ["O", 0.7943, 0.5088, 0.6433], ["Al", 0.8787, 0.8186, 0.7177], ["O", 0.8191, 0.8077, 0.7995], ["O", 0.9344, 0.1646, 0.8036], ["O", 0.3065, 0.0461, 0.8279], ["O", 0.5704, 0.5344, 0.702], ["O", 0.6636, 0.0817, 0.6684], ["Al", 0.4737, 0.9533, 0.6729], ["O", 0.1646, 0.1072, 0.9182], ["O", 0.1449, 0.5297, 0.716], ["O", 0.7905, 0.5372, 0.7874], ["Sr", 0.2678, 0.4095, 0.7671], ["O", 0.168, 0.3062, 0.9606], ["O", 0.9378, 0.9502, 0.602], ["Al", 0.1175, 0.9682, 0.7567], ["O", 0.8035, 0.8535, 0.9132], ["O", 0.369, 0.1582, 0.6048], ["O", 0.1216, 0.2774, 0.8472], ["Sr", 0.2609, 0.7717, 0.7364], ["O", 0.5141, 0.4785, 0.7725], ["Sr", 0.9529, 0.7809, 0.6386], ["O", 0.7928, 0.8758, 0.851], ["Al", 0.6938, 0.6843, 0.6847], ["Al", 0.2718, 0.0124, 0.626], ["O", 0.5697, 0.053, 0.8282], ["O", 0.331, 0.6705, 0.9631], ["O", 0.0262, 0.0167, 0.9638], ["Al", 0.8719, 0.4384, 0.6222], ["O", 0.3194, 0.6755, 0.6062], ["Sr", 0.455, 0.2108, 0.9165], ["O", 0.1033, 0.251, 0.6046], ["Al", 0.9574, 0.1237, 0.7696], ["O", 0.6635, 0.9956, 0.5902], ["Al", 0.8707, 0.7163, 0.7775], ["Al", 0.0002, 0.3609, 0.7224], ["O", 0.5097, 0.0064, 0.9659], ["Al", 0.7271, 0.7531, 0.9443], ["Sr", 0.4441, 0.0324, 0.7846], ["Sr", 0.0158, 0.5888, 0.8104], ["Sr", 0.9288, 0.5285, 0.6837], ["O", 0.5733, 0.862, 0.8843], ["Al", 0.0231, 0.093, 0.6232], ["O", 0.9082, 0.0775, 0.6489], ["Al", 0.6619, 0.5469, 0.6289], ["O", 0.8497, 0.3755, 0.7237], ["Sr", 0.7054, 0.9572, 0.8092], ["O", 0.5302, 0.3963, 0.6521], ["Al", 0.1764, 0.6851, 0.6188], ["Sr", 0.6492, 0.877, 0.6347], ["Sr", 0.9182, 0.1082, 0.9297], ["Sr", 0.7297, 0.4588, 0.8595], ["Al", 0.5838, 0.5271, 0.9073], ["O", 0.7329, 0.8316, 0.7056], ["O", 0.8267, 0.1904, 0.9644], ["O", 0.6952, 0.8659, 0.9636], ["Sr", 0.0807, 0.0265, 0.8268], ["O", 0.1491, 0.4616, 0.8003], ["O", 0.0557, 0.8035, 0.7743], ["O", 0.7373, 0.3232, 0.6001], ["O", 0.5547, 0.3027, 0.8156], ["Sr", 0.3252, 0.3453, 0.6267], ["O", 0.3898, 0.0035, 0.6481], ["Al", 0.8526, 0.1844, 0.6647], ["O", 0.802, 0.6436, 0.6034], ["O", 0.3451, 0.1849, 0.9636], ["Sr", 0.2706, 0.5779, 0.6735], ["O", 0.4296, 0.9757, 0.7056], ["O", 0.4646, 0.7959, 0.6672], ["O", 0.8845, 0.3328, 0.6471], ["O", 0.6226, 0.5715, 0.8272], ["O", 0.4037, 0.2322, 0.7037], ["O", 0.0419, 0.5384, 0.961], ["O", 0.9594, 0.3889, 0.8438], ["O", 0.8734, 0.7168, 0.6894], ["Sr", 0.5949, 0.2289, 0.6398], ["Sr", 0.3904, 0.446, 0.8551], ["Al", 0.7001, 0.809, 0.8823], ["O", 0.4446, 0.8191, 0.7647], ["Al", 0.4186, 0.1091, 0.7236], ["O", 0.148, 0.0556, 0.6405], ["O", 0.834, 0.6979, 0.9597], ["O", 0.6879, 0.6933, 0.6495], ["O", 0.0223, 0.5436, 0.6028], ["O", 0.2836, 0.0077, 0.7469], ["Al", 0.1871, 0.1592, 0.9518], ["Al", 0.6096, 0.4641, 0.7997], ["Al", 0.4835, 0.1508, 0.8371], ["O", 0.6301, 0.6296, 0.8777], ["Sr", 0.2826, 0.4818, 0.9259], ["O", 0.6588, 0.1303, 0.92], ["O", 0.5617, 0.6222, 0.9336], ["O", 0.4125, 0.3944, 0.9009], ["O", 0.8082, 0.7044, 0.7449], ["O", 0.1738, 0.8319, 0.9638], ["Al", 0.0396, 0.3205, 0.8207], ["O", 0.5243, 0.5128, 0.6049], ["O", 0.0378, 0.9613, 0.7251], ["Sr", 0.5129, 0.8509, 0.9336], ["O", 0.697, 0.4607, 0.9075], ["Sr", 0.6099, 0.7462, 0.7515], ["Sr", 0.8585, 0.4132, 0.9296], ["Sr", 0.704, 0.1218, 0.8736], ["O", 0.1221, 0.6631, 0.652], ["O", 0.5427, 0.2105, 0.8698], ["O", 0.2388, 0.7344, 0.9169], ["O", 0.7864, 0.0002, 0.7604]]}, "structure_after_r2scan": {"lattice_angstrom": [[9.567, 5.524, 0.0], [-9.567, 5.524, 0.0], [0.0, 0.0, 49.453]], "sites_fractional": [["Ga", 0.9966, 0.5015, 0.5659], ["Ga", 0.1679, 0.8346, 0.5672], ["Ga", 0.9931, 0.9903, 0.5667], ["Ga", 0.1491, 0.3143, 0.5689], ["Ga", 0.3261, 0.6594, 0.5693], ["Ga", 0.341, 0.1652, 0.5679], ["Ga", 0.5031, 0.504, 0.5684], ["Ga", 0.6674, 0.8462, 0.5643], ["Ga", 0.5139, 0.9952, 0.5659], ["Ga", 0.6723, 0.3353, 0.5665], ["Ga", 0.8273, 0.6655, 0.568], ["Ga", 0.8131, 0.1503, 0.5667], ["N", 0.1658, 0.6668, 0.5543], ["N", 0.3407, 0.997, 0.5556], ["N", 0.1674, 0.1578, 0.5552], ["N", 0.3231, 0.4886, 0.5571], ["N", 0.4895, 0.8201, 0.5531], ["N", 0.5033, 0.3359, 0.5551], ["N", 0.6642, 0.6739, 0.5544], ["N", 0.8375, 0.0024, 0.5518], ["N", 0.6623, 0.1676, 0.552], ["N", 0.8328, 0.5033, 0.5532], ["N", 0.9996, 0.8282, 0.5545], ["N", 0.9882, 0.3258, 0.5561], ["Ga", 0.1672, 0.6673, 0.515], ["Ga", 0.3345, 0.9997, 0.5153], ["Ga", 0.167, 0.1656, 0.5155], ["Ga", 0.3318, 0.4985, 0.5163], ["Ga", 0.4978, 0.8311, 0.5141], ["Ga", 0.5007, 0.3338, 0.5154], ["Ga", 0.6665, 0.6674, 0.515], ["Ga", 0.8344, 0.0008, 0.5135], ["Ga", 0.6664, 0.1674, 0.5137], ["Ga", 0.8333, 0.5008, 0.5145], ["Ga", 0.9997, 0.8322, 0.5151], ["Ga", 0.9982, 0.332, 0.5156], ["N", 0.0, 0.5, 0.5019], ["N", 0.1667, 0.8333, 0.5019], ["N", 0.0, 0.0, 0.5019], ["N", 0.1667, 0.3333, 0.5019], ["N", 0.3333, 0.6667, 0.5019], ["N", 0.3333, 0.1667, 0.5019], ["N", 0.5, 0.5, 0.5019], ["N", 0.6667, 0.8333, 0.5019], ["N", 0.5, 0.0, 0.5019], ["N", 0.6667, 0.3333, 0.5019], ["N", 0.8333, 0.6667, 0.5019], ["N", 0.8333, 0.1667, 0.5019], ["Ga", 0.0, 0.5, 0.4623], ["Ga", 0.1667, 0.8333, 0.4623], ["Ga", 0.0, 0.0, 0.4623], ["Ga", 0.1667, 0.3333, 0.4623], ["Ga", 0.3333, 0.6667, 0.4623], ["Ga", 0.3333, 0.1667, 0.4623], ["Ga", 0.5, 0.5, 0.4623], ["Ga", 0.6667, 0.8333, 0.4623], ["Ga", 0.5, 0.0, 0.4623], ["Ga", 0.6667, 0.3333, 0.4623], ["Ga", 0.8333, 0.6667, 0.4623], ["Ga", 0.8333, 0.1667, 0.4623], ["N", 0.1667, 0.6667, 0.4494], ["N", 0.3333, 1.0, 0.4494], ["N", 0.1667, 0.1667, 0.4494], ["N", 0.3333, 0.5, 0.4494], ["N", 0.5, 0.8333, 0.4494], ["N", 0.5, 0.3333, 0.4494], ["N", 0.6667, 0.6667, 0.4494], ["N", 0.8333, 1.0, 0.4494], ["N", 0.6667, 0.1667, 0.4494], ["N", 0.8333, 0.5, 0.4494], ["N", 0.0, 0.8333, 0.4494], ["N", 1.0, 0.3333, 0.4494], ["Ga", 0.1667, 0.6667, 0.4098], ["Ga", 0.3333, 1.0, 0.4098], ["Ga", 0.1667, 0.1667, 0.4098], ["Ga", 0.3333, 0.5, 0.4098], ["Ga", 0.5, 0.8333, 0.4098], ["Ga", 0.5, 0.3333, 0.4098], ["Ga", 0.6667, 0.6667, 0.4098], ["Ga", 0.8333, 1.0, 0.4098], ["Ga", 0.6667, 0.1667, 0.4098], ["Ga", 0.8333, 0.5, 0.4098], ["Ga", 0.0, 0.8333, 0.4098], ["Ga", 1.0, 0.3333, 0.4098], ["N", 0.0, 0.5, 0.3969], ["N", 0.1667, 0.8333, 0.3969], ["N", 0.0, 0.0, 0.3969], ["N", 0.1667, 0.3333, 0.3969], ["N", 0.3333, 0.6667, 0.3969], ["N", 0.3333, 0.1667, 0.3969], ["N", 0.5, 0.5, 0.3969], ["N", 0.6667, 0.8333, 0.3969], ["N", 0.5, 0.0, 0.3969], ["N", 0.6667, 0.3333, 0.3969], ["N", 0.8333, 0.6667, 0.3969], ["N", 0.8333, 0.1667, 0.3969], ["Ga", 0.0, 0.5, 0.3573], ["Ga", 0.1667, 0.8333, 0.3573], ["Ga", 0.0, 0.0, 0.3573], ["Ga", 0.1667, 0.3333, 0.3573], ["Ga", 0.3333, 0.6667, 0.3573], ["Ga", 0.3333, 0.1667, 0.3573], ["Ga", 0.5, 0.5, 0.3573], ["Ga", 0.6667, 0.8333, 0.3573], ["Ga", 0.5, 0.0, 0.3573], ["Ga", 0.6667, 0.3333, 0.3573], ["Ga", 0.8333, 0.6667, 0.3573], ["Ga", 0.8333, 0.1667, 0.3573], ["N", 0.1667, 0.6667, 0.3443], ["N", 0.3333, 1.0, 0.3443], ["N", 0.1667, 0.1667, 0.3443], ["N", 0.3333, 0.5, 0.3443], ["N", 0.5, 0.8333, 0.3443], ["N", 0.5, 0.3333, 0.3443], ["N", 0.6667, 0.6667, 0.3443], ["N", 0.8333, 1.0, 0.3443], ["N", 0.6667, 0.1667, 0.3443], ["N", 0.8333, 0.5, 0.3443], ["N", 0.0, 0.8333, 0.3443], ["N", 1.0, 0.3333, 0.3443], ["H", 0.3333, 1.0, 0.3237], ["H", 0.1667, 0.1667, 0.3237], ["H", 0.3333, 0.5, 0.3237], ["H", 0.5, 0.8333, 0.3237], ["H", 0.6667, 0.6667, 0.3237], ["H", 0.6667, 0.1667, 0.3237], ["H", 0.8333, 0.5, 0.3237], ["H", 0.0, 0.8333, 0.3237], ["H", 1.0, 0.3333, 0.3237], ["Ga", 0.0061, 0.5057, 0.9982], ["Ga", 0.1679, 0.8377, 0.0007], ["Ga", 0.0015, 0.0013, 0.0007], ["Ga", 0.1654, 0.3296, 0.9981], ["Ga", 0.3353, 0.6692, 0.0001], ["Ga", 0.338, 0.1687, 0.0003], ["Ga", 0.5022, 0.5022, 0.0058], ["Ga", 0.6708, 0.8426, 0.0003], ["Ga", 0.498, 0.9996, 0.0021], ["Ga", 0.6694, 0.3346, 0.999], ["Ga", 0.837, 0.672, 0.9969], ["Ga", 0.8366, 0.1716, 0.0012], ["N", 0.1696, 0.6698, 0.0135], ["N", 0.3336, 0.0026, 0.014], ["N", 0.1701, 0.1691, 0.0135], ["N", 0.3326, 0.499, 0.012], ["N", 0.5012, 0.833, 0.0136], ["N", 0.5051, 0.337, 0.0132], ["N", 0.6696, 0.6709, 0.0122], ["N", 0.8374, 0.0052, 0.0137], ["N", 0.6676, 0.1691, 0.0141], ["N", 0.8365, 0.5046, 0.0109], ["N", 0.9987, 0.8332, 0.013], ["N", 0.0058, 0.3396, 0.0123], ["Ga", 0.1664, 0.6669, 0.0523], ["Ga", 0.3328, 1.0, 0.0528], ["Ga", 0.1669, 0.167, 0.0523], ["Ga", 0.331, 0.4994, 0.0525], ["Ga", 0.5001, 0.8332, 0.0526], ["Ga", 0.5008, 0.332, 0.0529], ["Ga", 0.6693, 0.669, 0.0525], ["Ga", 0.8344, 0.0012, 0.0526], ["Ga", 0.667, 0.1671, 0.0527], ["Ga", 0.8343, 0.5011, 0.0511], ["Ga", 0.9997, 0.8331, 0.0522], ["Ga", 0.0012, 0.3348, 0.0519], ["N", 0.0, 0.5, 0.0655], ["N", 0.1667, 0.8333, 0.0655], ["N", 0.0, 0.0, 0.0655], ["N", 0.1667, 0.3333, 0.0655], ["N", 0.3333, 0.6667, 0.0655], ["N", 0.3333, 0.1667, 0.0655], ["N", 0.5, 0.5, 0.0655], ["N", 0.6667, 0.8333, 0.0655], ["N", 0.5, 0.0, 0.0655], ["N", 0.6667, 0.3333, 0.0655], ["N", 0.8333, 0.6667, 0.0655], ["N", 0.8333, 0.1667, 0.0655], ["Ga", 0.0, 0.5, 0.105], ["Ga", 0.1667, 0.8333, 0.105], ["Ga", 0.0, 0.0, 0.105], ["Ga", 0.1667, 0.3333, 0.105], ["Ga", 0.3333, 0.6667, 0.105], ["Ga", 0.3333, 0.1667, 0.105], ["Ga", 0.5, 0.5, 0.105], ["Ga", 0.6667, 0.8333, 0.105], ["Ga", 0.5, 0.0, 0.105], ["Ga", 0.6667, 0.3333, 0.105], ["Ga", 0.8333, 0.6667, 0.105], ["Ga", 0.8333, 0.1667, 0.105], ["N", 0.1667, 0.6667, 0.118], ["N", 0.3333, 1.0, 0.118], ["N", 0.1667, 0.1667, 0.118], ["N", 0.3333, 0.5, 0.118], ["N", 0.5, 0.8333, 0.118], ["N", 0.5, 0.3333, 0.118], ["N", 0.6667, 0.6667, 0.118], ["N", 0.8333, 1.0, 0.118], ["N", 0.6667, 0.1667, 0.118], ["N", 0.8333, 0.5, 0.118], ["N", 0.0, 0.8333, 0.118], ["N", 1.0, 0.3333, 0.118], ["Ga", 0.1667, 0.6667, 0.1576], ["Ga", 0.3333, 1.0, 0.1576], ["Ga", 0.1667, 0.1667, 0.1576], ["Ga", 0.3333, 0.5, 0.1576], ["Ga", 0.5, 0.8333, 0.1576], ["Ga", 0.5, 0.3333, 0.1576], ["Ga", 0.6667, 0.6667, 0.1576], ["Ga", 0.8333, 1.0, 0.1576], ["Ga", 0.6667, 0.1667, 0.1576], ["Ga", 0.8333, 0.5, 0.1576], ["Ga", 0.0, 0.8333, 0.1576], ["Ga", 1.0, 0.3333, 0.1576], ["N", 0.0, 0.5, 0.1705], ["N", 0.1667, 0.8333, 0.1705], ["N", 0.0, 0.0, 0.1705], ["N", 0.1667, 0.3333, 0.1705], ["N", 0.3333, 0.6667, 0.1705], ["N", 0.3333, 0.1667, 0.1705], ["N", 0.5, 0.5, 0.1705], ["N", 0.6667, 0.8333, 0.1705], ["N", 0.5, 0.0, 0.1705], ["N", 0.6667, 0.3333, 0.1705], ["N", 0.8333, 0.6667, 0.1705], ["N", 0.8333, 0.1667, 0.1705], ["Ga", 0.0, 0.5, 0.2101], ["Ga", 0.1667, 0.8333, 0.2101], ["Ga", 0.0, 0.0, 0.2101], ["Ga", 0.1667, 0.3333, 0.2101], ["Ga", 0.3333, 0.6667, 0.2101], ["Ga", 0.3333, 0.1667, 0.2101], ["Ga", 0.5, 0.5, 0.2101], ["Ga", 0.6667, 0.8333, 0.2101], ["Ga", 0.5, 0.0, 0.2101], ["Ga", 0.6667, 0.3333, 0.2101], ["Ga", 0.8333, 0.6667, 0.2101], ["Ga", 0.8333, 0.1667, 0.2101], ["N", 0.1667, 0.6667, 0.223], ["N", 0.3333, 1.0, 0.223], ["N", 0.1667, 0.1667, 0.223], ["N", 0.3333, 0.5, 0.223], ["N", 0.5, 0.8333, 0.223], ["N", 0.5, 0.3333, 0.223], ["N", 0.6667, 0.6667, 0.223], ["N", 0.8333, 1.0, 0.223], ["N", 0.6667, 0.1667, 0.223], ["N", 0.8333, 0.5, 0.223], ["N", 0.0, 0.8333, 0.223], ["N", 1.0, 0.3333, 0.223], ["H", 0.3333, 1.0, 0.2436], ["H", 0.1667, 0.1667, 0.2436], ["H", 0.3333, 0.5, 0.2436], ["H", 0.5, 0.8333, 0.2436], ["H", 0.6667, 0.6667, 0.2436], ["H", 0.6667, 0.1667, 0.2436], ["H", 0.8333, 0.5, 0.2436], ["H", 0.0, 0.8333, 0.2436], ["H", 1.0, 0.3333, 0.2436], ["O", 0.0839, 0.0886, 0.7752], ["O", 0.0077, 0.2592, 0.748], ["Al", 0.6574, 0.1513, 0.9544], ["O", 0.1753, 0.8466, 0.6068], ["Sr", 0.6926, 0.094, 0.7248], ["O", 0.6602, 0.3079, 0.9623], ["O", 0.937, 0.2334, 0.6951], ["Al", 0.0634, 0.3738, 0.8697], ["O", 0.9842, 0.3135, 0.9008], ["O", 0.5512, 0.1801, 0.7457], ["Sr", 0.0989, 0.1394, 0.6892], ["O", 0.2781, 0.3671, 0.6744], ["Sr", 0.0348, 0.8568, 0.9287], ["Al", 0.1856, 0.6913, 0.9511], ["Sr", 0.6559, 0.4296, 0.7396], ["Al", 0.4389, 0.3851, 0.6846], ["Sr", 0.3179, 0.7694, 0.8725], ["O", 0.2272, 0.5278, 0.872], ["O", 0.8957, 0.6717, 0.8422], ["Al", 0.777, 0.7267, 0.8333], ["O", 0.7868, 0.5097, 0.6438], ["Al", 0.8615, 0.8173, 0.718], ["O", 0.8307, 0.8151, 0.8015], ["O", 0.9104, 0.1457, 0.804], ["O", 0.2921, 0.043, 0.8269], ["O", 0.55, 0.5403, 0.7023], ["O", 0.6537, 0.0797, 0.6689], ["Al", 0.4628, 0.9518, 0.6734], ["O", 0.16, 0.1017, 0.9184], ["O", 0.1288, 0.527, 0.716], ["O", 0.7731, 0.5361, 0.7871], ["Sr", 0.2413, 0.3766, 0.7694], ["O", 0.1639, 0.3031, 0.9609], ["O", 0.9327, 0.9494, 0.6019], ["Al", 0.1037, 0.9662, 0.7557], ["O", 0.7921, 0.8452, 0.9134], ["O", 0.3623, 0.157, 0.605], ["O", 0.1067, 0.2683, 0.8467], ["Sr", 0.2394, 0.7669, 0.7379], ["O", 0.494, 0.4688, 0.7726], ["Sr", 0.9455, 0.781, 0.6393], ["O", 0.7834, 0.8693, 0.852], ["Al", 0.6812, 0.6832, 0.6843], ["Al", 0.2643, 0.0116, 0.6261], ["O", 0.5553, 0.0493, 0.8274], ["O", 0.3235, 0.6675, 0.963], ["O", 0.0219, 0.014, 0.964], ["Al", 0.8629, 0.4382, 0.6225], ["O", 0.3132, 0.6772, 0.6062], ["Sr", 0.4461, 0.2061, 0.9167], ["O", 0.0975, 0.25, 0.6046], ["Al", 0.9336, 0.1108, 0.7695], ["O", 0.6612, 0.9957, 0.5908], ["Al", 0.8585, 0.7163, 0.7772], ["Al", 0.9844, 0.358, 0.7228], ["O", 0.5078, 0.0054, 0.9655], ["Al", 0.7187, 0.7463, 0.9445], ["Sr", 0.4307, 0.0289, 0.7843], ["Sr", 0.9888, 0.5687, 0.8109], ["Sr", 0.9216, 0.5287, 0.684], ["O", 0.5618, 0.8552, 0.8843], ["Al", 0.0151, 0.0919, 0.623], ["O", 0.901, 0.0784, 0.6488], ["Al", 0.6555, 0.5477, 0.629], ["O", 0.8339, 0.3731, 0.7231], ["Sr", 0.6791, 0.9355, 0.8082], ["O", 0.5235, 0.4009, 0.6531], ["Al", 0.1692, 0.6849, 0.6188], ["Sr", 0.6391, 0.878, 0.6357], ["Sr", 0.9116, 0.1036, 0.9293], ["Sr", 0.704, 0.449, 0.8602], ["Al", 0.5665, 0.5187, 0.9081], ["O", 0.7208, 0.833, 0.7042], ["O", 0.8235, 0.1845, 0.9647], ["O", 0.6887, 0.8608, 0.9637], ["Sr", 0.0648, 0.0251, 0.8262], ["O", 0.1198, 0.4427, 0.8001], ["O", 0.0418, 0.797, 0.7713], ["O", 0.7256, 0.3233, 0.601], ["O", 0.5399, 0.3088, 0.8184], ["Sr", 0.3188, 0.3427, 0.627], ["O", 0.381, 0.0036, 0.6486], ["Al", 0.8425, 0.183, 0.6648], ["O", 0.7969, 0.6433, 0.6036], ["O", 0.3399, 0.1819, 0.9638], ["Sr", 0.2586, 0.5751, 0.6738], ["O", 0.4187, 0.9751, 0.706], ["O", 0.4525, 0.794, 0.6677], ["O", 0.8737, 0.331, 0.6473], ["O", 0.6088, 0.5807, 0.826], ["O", 0.3997, 0.2375, 0.7044], ["O", 0.0343, 0.5344, 0.9611], ["O", 0.9355, 0.3686, 0.845], ["O", 0.8562, 0.7091, 0.6907], ["Sr", 0.5871, 0.2314, 0.6413], ["Sr", 0.3775, 0.4402, 0.8548], ["Al", 0.6877, 0.8001, 0.8826], ["O", 0.4283, 0.8171, 0.7656], ["Al", 0.4084, 0.1095, 0.7238], ["O", 0.1397, 0.0543, 0.6405], ["O", 0.8285, 0.6941, 0.9599], ["O", 0.6811, 0.6949, 0.6492], ["O", 0.0149, 0.5417, 0.6031], ["O", 0.2714, 0.0095, 0.7466], ["Al", 0.1822, 0.1564, 0.9517], ["Al", 0.5937, 0.4651, 0.8], ["Al", 0.4672, 0.1455, 0.8371], ["O", 0.6143, 0.6199, 0.8783], ["Sr", 0.2562, 0.471, 0.9244], ["O", 0.663, 0.131, 0.9196], ["O", 0.5517, 0.6155, 0.9347], ["O", 0.3959, 0.3877, 0.901], ["O", 0.7861, 0.707, 0.7457], ["O", 0.1688, 0.8284, 0.964], ["Al", 0.014, 0.3029, 0.8209], ["O", 0.5179, 0.5103, 0.605], ["O", 0.0229, 0.9592, 0.7244], ["Sr", 0.5059, 0.8451, 0.9335], ["O", 0.6781, 0.4499, 0.9084], ["Sr", 0.5775, 0.7321, 0.7474], ["Sr", 0.8523, 0.4124, 0.9287], ["Sr", 0.69, 0.1129, 0.8723], ["O", 0.1143, 0.6639, 0.652], ["O", 0.5226, 0.1936, 0.8703], ["O", 0.2255, 0.7267, 0.9166], ["O", 0.7646, 0.9849, 0.76]]}, "definitions": "The barrier for holes is the channel's valence edge less the insulator's, and that for electrons is the insulator's conduction edge less the channel's. By our own rule, the glass's valence edge passes over one filled level for every 20 anions, which in oxides usually puts it 0.2 to 0.7 eV under the highest, and with nitrogen can put it further. Its conduction edge passes over up to as many empty levels that are spread over fewer than ten atoms.", "run_times": ["r²SCAN and HSE06 on the channel's crystal (4 atoms): 11 s on 16 vCPUs (Intel Xeon).", "melt, quench and vibrations of the glass with PET-MAD, 6 runs (108 atoms): 1,453 to 2,055 s each on 4 vCPUs (AMD EPYC).", "r²SCAN relaxation of the glass in the DFT code, 6 runs (108 atoms): 130 to 742 s each on 16 vCPUs (AMD EPYC).", "levels of the glass in the DFT code, once with HSE06 and twice with dielectric-dependent PBE0, 6 runs (108 atoms): 203 to 327 s each on 16 vCPUs (AMD EPYC).", "melt and quench of the insulator on the channel with PET-MAD, 10 runs (294 atoms): 889 to 1,935 s each on 16 vCPUs (AMD EPYC, Intel Xeon).", "r²SCAN relaxation of the stack in the DFT code, 10 runs (384 atoms): 499 to 1,219 s each on 16 vCPUs (AMD EPYC, Intel Xeon)."]}